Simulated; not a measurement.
{"series": "Crystals of Li2 with 2 ligands bound by 1 N to 2 metal atoms, 2 ligands bound by 1 O", "what_changes": "the ligands, or the crystal's form", "about": "These values are gathered from the members' own records, and the series may have further members that aren't given here. A pair of members is compared in the methods that have both. The methods disagree on it if two put it in opposite orders, each by more than any stated margin, and it's otherwise too close to tell if one is within that margin. Signs are counted likewise. A percentage is null where the mean size is within the margin. Agreement between methods doesn't show that they're right.", "quantities": [{"quantity": "the static energy of sublimation, in kJ/mol", "methods_and_checks": ["Plane-wave PAW DFT in VASP 6.6.1, at 520 eV, without spin–orbit coupling. rev-vdW-DF2 relaxed the crystal, with its cell and in its starting symmetry unless a mode at Γ proved clearly unstable, and the free molecule. r²SCAN-D4, r²SCAN+rVV10 and, in all but the dearest crystals, PBE0-D4 are single points on those structures. The compound is taken to stay this crystal and to evaporate whole: melting, other crystal forms, the loss of a ligand and decomposition weren't calculated, so a value doesn't show that it can be sublimed. In a check against measurements, rev-vdW-DF2 met our marks for enthalpies and temperatures, but missed our mark for changes between like compounds. They're mostly halides, carbonyls, cyclopentadienyls and β-diketonates, with no amide or alkoxide. Some vibrations, single points and gases' shapes were redone after its first scores. On 69 measured crystals the enthalpy's mean error was 13% in rev-vdW-DF2, 13% in r²SCAN-D4, 19% in r²SCAN+rVV10 and 11% in PBE0-D4, with biases of +8%, +3%, +17% and +3%. Part of that is the measurements', as two of one compound differ by 13% on average, in the 39 that have several. In rev-vdW-DF2 the change between 92 like pairs was off by 14 kJ/mol (81% of its mean size), with the right sign in 40 of the 53 changes of 10 kJ/mol or more. On 29, the kelvins at which a measured pressure is reached were off by 8%, 12%, 8% and 12%, in that order of methods, and the pressures by a mean 1.0, 1.6, 1.0 and 1.7 powers of ten. For the 16 metal-organics, hypothetical packings included, log10 of the calculated pressure over the measured one averaged +1.2, +1.9, +0.1 and +2.4, and 9 M(acac)3's entropies of sublimation were 12 to 20% too high, which r²SCAN+rVV10's high enthalpies offset. Hypothetical packings were off by 24% in 25 enthalpies and 15% in 6 temperatures, in rev-vdW-DF2. The worst temperature, ZrBr4's, was off by -44%."], "members": [{"member": "Li2(hmds)2(C4H10O)2 (hmds is C[Si](C)(C)[N-][Si](C)(C)C; C4H10O is CCOCC) in P-4n2, COD 2007273", "note": "Free LiC10H28NOSi2 (the monomer) has 1 mode under 15 cm⁻¹ in size. Unless it's only a group's turning, such a mode swings too far in the harmonic model, and each may overstate the pressure two to four times.", "rev-vdW-DF2": 153.3, "r²SCAN-D4": 131.6, "r²SCAN+rVV10": 152.3, "PBE0-D4": 125.1}, {"member": "Li2(hmds)2(C5H10O)2 (hmds is C[Si](C)(C)[N-][Si](C)(C)C; C5H10O is C1CCOCC1) in P2_1/c, COD 4032574", "rev-vdW-DF2": 154.9, "r²SCAN-D4": 131.2, "r²SCAN+rVV10": 153.0, "PBE0-D4": 125.6}], "agreement": {"margin": 2.0, "all methods": {"on_each_member's_sign": {"agree": 2, "disagree": 0}, "on_each_pair's_order": {"agree": 0, "disagree": 0, "too_close_to_tell": 1}}, "r²SCAN-D4 against rev-vdW-DF2": {"on_each_member's_sign": {"agree": 2, "disagree": 0}, "on_each_pair's_order": {"agree": 0, "disagree": 0, "too_close_to_tell": 1}, "mean_difference": -22.7, "mean_absolute_difference_as_percent_of_the_mean_size": 14.7, "mean_absolute_difference_in_changes_between_members_as_percent_of_their_mean_size": null}, "r²SCAN+rVV10 against rev-vdW-DF2": {"on_each_member's_sign": {"agree": 2, "disagree": 0}, "on_each_pair's_order": {"agree": 0, "disagree": 0, "too_close_to_tell": 1}, "mean_difference": -1.45, "mean_absolute_difference_as_percent_of_the_mean_size": 0.9, "mean_absolute_difference_in_changes_between_members_as_percent_of_their_mean_size": null}, "PBE0-D4 against rev-vdW-DF2": {"on_each_member's_sign": {"agree": 2, "disagree": 0}, "on_each_pair's_order": {"agree": 0, "disagree": 0, "too_close_to_tell": 1}, "mean_difference": -28.8, "mean_absolute_difference_as_percent_of_the_mean_size": 18.7, "mean_absolute_difference_in_changes_between_members_as_percent_of_their_mean_size": null}}}]}